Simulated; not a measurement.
{"formula": "SrGe2O5", "space_group": "C2/c", "property": "band gap under pressure", "method": {"name": "r²SCAN, from cells of slightly less and more volume with the shape and atoms relaxed, at 0 K", "program": "dft", "known_error": "In our tests of r²SCAN on nine mostly stiff crystals without moments, the gap's dE/d ln V was on average 1.0 eV from the measured one and its dE/dP 7 meV per GPa, though a soft crystal's error per GPa can be many times that."}, "notes": ["The remaining notes are on the crystal's structure and ground state.", "The gap in r²SCAN is typically 20 to 30% too narrow, by our tests."], "caution": "Some of these results are doubtful; see the notes after them.", "structure": {"cell": {"a": 6.701, "b": 8.995, "c": 6.923, "beta": 112.67}, "sites": [["Sr", "4e", 0, 0.3352, 0.25], ["Ge", "4a", 0, 0, 0], ["Ge", "4e", 0, 0.6918, 0.25], ["O", "4e", 0, 0.063, 0.25], ["O", "8f", 0.1008, 0.1963, 0.6], ["O", "8f", 0.1957, 0.4279, 0.9248]], "relaxed_in": "r²SCAN", "starting_structure": "a guess, made by putting other elements into another crystal's structure, and relaxing or resizing it with learned potentials"}, "values": {"gap_slope_with_pressure_meV_per_GPa": 69.7, "gap_slope_with_log_volume_eV": -9.51, "least_direct_gap_slope_with_log_volume_eV": -9.16, "hydrostatic_bulk_modulus_GPa": 136}, "ground_state": {"method": "r²SCAN", "program": "dft", "energy_above_hull_meV_per_atom": 11, "band_gap_eV": 3.21, "magnetic_order": "none"}, "notes_on_the_results": {"notes": ["With 2% less and more volume (steps of 0.02 in ln V), and the shape and atoms relaxed, the pressure changes by +2.85 and −2.61 GPa, which is a bulk modulus of 136 GPa. Each 1% of volume changes a by 0.52%, b by 0.24% and c by 0.37%, and the angles too.", "The r²SCAN gap changes by +191 meV when squeezed and by −190 meV when stretched, so dE/d ln V is −9.51 eV and dE/dP is 69.7 meV per GPa.", "The least direct gap changes by +184 meV when squeezed and by −183 meV when stretched, so its dE/d ln V is −9.16 eV and its dE/dP is 67.1 meV per GPa.", "In this method a strain lowers the structure's energy, so it is mechanically unstable, and these results are for it with its symmetry kept."]}, "run_times": {"this_property": ["r²SCAN relaxation in a fixed cell, 7 runs (16 atoms, 245 k-points): from 10 s (4 steps) to 20 s (5 steps) on 16 vCPUs (AMD EPYC), summing to 1.8 min.", "r²SCAN single point with band energies (16 atoms, 48 k-points, bands at 53 k-points): 14 s on 4 vCPUs (AMD EPYC).", "r²SCAN single point with band energies, 2 runs (16 atoms, 48 k-points, bands at 60 k-points): 6 to 8 s each on 16 vCPUs (AMD EPYC).", "Together these used 33 vCPU-minutes."]}}